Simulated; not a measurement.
{"formula": "Nb3V(PO4)6", "space_group": "P1", "property": "magnetic ground state among collinear orders", "method": {"name": "r²SCAN+U (U = 1 eV on V)", "program": "dft", "known_error": "On oxides and halides with a U in our tests, it told rightly whether a magnet has a net moment or is an antiferromagnet in 158 of 184, missed measured ordered moments by 0.3 μB on average, and gave an order to 10 of 11 that really have none. Its competing phases and elements may have used one too. Put on one zero, their energies agreed within 0.13 meV per atom in nine of ten, but about one magnetic run in fifty ended in another state."}, "notes": ["The moments are spins alone, and a site's is that within a sphere whose radius is about 0.4 of its atom's shortest bond.", "In our tests on oxides, the gap in r²SCAN with a U missed measured ones by 0.5 eV on average, and was about as often too wide as too narrow.", "With a U, an order of the d orbitals can distort a crystal far more than it really does."], "caution": "Some of these results are doubtful; see the notes after them.", "structure": {"cell": {"a": 8.654, "b": 8.657, "c": 8.932, "alpha": 61.06, "beta": 61.07, "gamma": 60.02}, "sites": [["Nb", "1a", 0, 0, 0], ["Nb", "1a", 0.215, 0.2179, 0.3508], ["Nb", "1a", 0.7167, 0.7195, 0.8455], ["V", "1a", 0.5015, 0.5002, 0.4964], ["P", "1a", 0.1128, 0.3921, 0.6725], ["P", "1a", 0.3263, 0.8846, 0.1798], ["P", "1a", 0.3902, 0.8229, 0.6735], ["P", "1a", 0.6091, 0.3282, 0.1791], ["P", "1a", 0.821, 0.1144, 0.6724], ["P", "1a", 0.8832, 0.6093, 0.1812], ["O", "1a", 0.0587, 0.4291, 0.2041], ["O", "1a", 0.0677, 0.2272, 0.8414], ["O", "1a", 0.1197, 0.3668, 0.5096], ["O", "1a", 0.1433, 0.9394, 0.1466], ["O", "1a", 0.2291, 0.8602, 0.8458], ["O", "1a", 0.2893, 0.4035, 0.65], ["O", "1a", 0.3088, 0.0565, 0.2083], ["O", "1a", 0.3458, 0.7117, 0.3399], ["O", "1a", 0.3597, 0.0059, 0.5132], ["O", "1a", 0.4005, 0.6601, 0.6482], ["O", "1a", 0.4267, 0.3088, 0.2092], ["O", "1a", 0.4909, 0.8618, 0.0052], ["O", "1a", 0.572, 0.7884, 0.6977], ["O", "1a", 0.6063, 0.346, 0.3385], ["O", "1a", 0.6382, 0.4949, 0.0062], ["O", "1a", 0.6525, 0.2885, 0.6553], ["O", "1a", 0.7149, 0.5977, 0.346], ["O", "1a", 0.771, 0.1469, 0.1431], ["O", "1a", 0.7879, 0.9415, 0.6984], ["O", "1a", 0.8548, 0.6422, 0.0096], ["O", "1a", 0.8655, 0.0657, 0.8407], ["O", "1a", 0.9356, 0.773, 0.1461], ["O", "1a", 0.9408, 0.5717, 0.7011], ["O", "1a", 0.9996, 0.127, 0.5076]], "relaxed_in": "r²SCAN+U (U = 1 eV on V)", "starting_structure": "a calculated one from the Materials Project"}, "values": {"magnetic_order": "ferromagnetic", "kind_of_order_is_decided_in_this_method": false, "net_moment_μB_per_formula_unit": 2.0, "magnetisation_T": 0.048, "site_moments_μB": {"V": 1.54}}, "ground_state": {"method": "r²SCAN+U", "program": "dft", "energy_above_hull_meV_per_atom": 0}, "notes_on_the_results": {"notes": ["The crystal's structure is within 0.1 Å of space group R3.", "The crystal's relaxation began in space group R3 with 34 atoms in the primitive cell, and didn't keep that symmetry.", "The magnetic order is undecided, since the lowest states are too close to rank with confidence. One of them has opposed spins and no net moment, and the values are for another. The spins lie 8.7 Å or more apart and hardly couple, so they would be paramagnetic at all but the lowest temperatures.", "This is the lowest state found from nine collinear starts. With the full k-points, and relaxed only where that promised a gain, the best other state, in which the share of V–V pairs that are opposed is none at 8.66 Å and all at 8.93 Å, lies within 0.1 meV per V of it.", "The electrons with a U may settle in several states, and this is the lowest that a search found in this cell. The orbitals with a U have less symmetry than the starting structure, and the atoms were free to follow. A run that starts from free atoms' orbitals, with high parallel spins, ends instead in a metal. That lies 13 meV per atom above the lowest state that a search of the orbitals finds, with both on a starting guess that a learned potential had relaxed and DFT hadn't."]}}